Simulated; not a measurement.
{"pair": "Cl–Nb", "atomic_numbers": [17, 41], "series": ["Short-range repulsion between Cl and another atom", "Short-range repulsion between Nb and another atom"], "about": "The energy of two neutral atoms as they're pushed together, over that of the separate atoms in the same method. It sets how an ion scatters and slows in plasma etching, sputtering and implantation. Each value is that of the lowest electronic state found with the nuclei at rest. A real collision can be too fast to stay in that state, and can eject electrons, and in a solid the neighbours change the last few eV.", "method": "All-electron calculations in PySCF, spin-unrestricted, with scalar relativity (spin-free X2C), Gaussian nuclei, density fitting and no spin–orbit coupling. The basis is Dyall's uncontracted all-electron triple-zeta one, to which we added even-tempered diffuse functions, and d and f functions in its gaps. It has no counterpoise correction. Of the functionals, r²SCAN is the main one, and only ωB97M-V has a term for dispersion.", "search": "At each distance r²SCAN searched the spins and the numbers of filled σ, π, δ and φ orbitals, in the like double-zeta basis, with real orbitals and the symmetry C2v. It moved one electron at a time, tried the neighbouring distances' configurations and orbitals, and tried opposite spins on the two atoms. The other methods ranked up to twelve of its configurations within 2 eV of its lowest, in that basis. Its own lowest few and each of theirs were then run in the triple-zeta basis, where each method gives its lowest. They all start from r²SCAN's orbitals, so they can miss a state that it puts higher or lacks, as where Hartree–Fock would part the two spins further, or slide into another of the same symmetry. No solution's stability was tested, so one may be a saddle point, and too high. For each free atom, up to eight within 2 eV were run in every method. A d-block atom was also run from every high-spin filling of its s and d orbitals, and of their hybrids. Under about 100 eV, Hartree–Fock then made a like search of its own for the pair, and gives the lower of its two results. MP2 and CCSD(T) weren't run on that search's states.", "correlated_methods": "CCSD(T) is unrestricted MP2 in the triple-zeta basis, plus the difference between CCSD(T) and MP2 in the double-zeta one, without its highest empty orbitals. For the pair it's the lowest over the configurations that are lowest in r²SCAN, ωB97M-V or MP2. A run with an amplitude over 0.6 has broken down, and isn't counted, for the pair or for an atom. CCSD(T) also needs the same Hartree–Fock determinant in both bases. So under 100 eV it isn't given where a jump in the difference between their MP2 correlation energies suggests otherwise, as at about 0.2% of points. MP2 and CCSD(T) correlate the outer 20 of the 58 electrons, and are given only at distances where a gap still lies between those and the rest. In MP2 tests of four heavy pairs that freeze shallow shells, that raised the repulsion by up to 4% at 20 to 110 eV, and by up to 16% at a few eV.", "formulas": "ZBL, Kr–C and Molière aren't calculations of this pair. They're the general screened Coulomb formulas that simulators of sputtering and implantation use, with the last two on Firsov's screening length, as in SDTrimSP's manual (Mutzke et al., report IPP 2019-02).", "numerical_checks": "A sample of 89 pairs was searched again, about twice as widely. Atoms with open d shells are the hardest to search, and there is one such atom in 39 of those pairs, and two in 14. Of the sample's 1845 distances, the second search was over 0.05 eV lower at 5 (at worst by 0.08 eV, for Mg–La at 2.2 Å, or 4% of its energy of 2.11 eV), and the first at 4 (at worst by 0.12 eV, for Br–Zr at 2 Å, or 7.1% of its energy of -1.67 eV). At 24 test geometries of 12 pairs, a much finer grid, exact integrals on the same density, and dropping fewer nearly dependent functions each moved r²SCAN's repulsion by at most 0.004 eV, and at most 0.7%.", "lab_check": "This sort of pair hasn't been checked against measurements, which we have only for pairs of noble gases. Pairs of noble gases missed our check against 26 curves of 14 pairs, which were fitted to the scattering of fast beams between 1954 and 1974, and mostly come from one review (Leonas, Sov. Phys. Usp. 15, 266 (1973)). At the middles of those curves, from 0.4 to 78 eV, r²SCAN's closest approach is off by a mean 5.4% (the mark was 5%, the signed mean is +3.7% and the worst 13%), CCSD(T)'s by 5.4% and the ZBL formula's by 9.7%. In its changes between pairs, of a mean 0.61 Å, r²SCAN is off by 21% (the mark was a third), with the right sign in 219 of the 222 over 0.1 Å.", "doubts": ["Some of these results are doubtful; see the notes after them."], "free_atoms_in_r²SCAN": {"Cl": {"spin": 1, "highest_filled_level_eV": -8.44}, "Nb": {"spin": 5, "highest_filled_level_eV": -3.62}}, "energies_eV": [{"distance_Å": 0.25, "r²SCAN": 7613.8, "LDA": 7596.3, "PBE0": 7610.2, "ωB97M-V": 7614.2, "Hartree–Fock": 7622.6, "ZBL": 7607.4, "Kr–C": 7577.5, "Molière": 7532.4}, {"distance_Å": 0.3, "r²SCAN": 4999.9, "LDA": 4984.4, "PBE0": 4996.9, "ωB97M-V": 5000.3, "Hartree–Fock": 5008.1, "ZBL": 4960.0, "Kr–C": 4983.8, "Molière": 5113.1}, {"distance_Å": 0.35, "r²SCAN": 3484.1, "LDA": 3469.9, "PBE0": 3481.9, "ωB97M-V": 3485.0, "Hartree–Fock": 3494.0, "MP2": 3490.0, "CCSD(T)": 3490.9, "ZBL": 3373.5, "Kr–C": 3412.2, "Molière": 3633.3}, {"distance_Å": 0.4, "r²SCAN": 2474.8, "LDA": 2462.8, "PBE0": 2472.8, "ωB97M-V": 2474.9, "Hartree–Fock": 2483.6, "MP2": 2478.9, "CCSD(T)": 2479.7, "ZBL": 2371.5, "Kr–C": 2408.6, "Molière": 2667.0}, {"distance_Å": 0.45, "r²SCAN": 1759.3, "LDA": 1749.8, "PBE0": 1757.8, "ωB97M-V": 1759.4, "Hartree–Fock": 1765.5, "MP2": 1761.1, "CCSD(T)": 1761.8, "ZBL": 1712.1, "Kr–C": 1742.1, "Molière": 2004.4}, {"distance_Å": 0.5, "r²SCAN": 1284.6, "LDA": 1276.5, "PBE0": 1283.5, "ωB97M-V": 1284.7, "Hartree–Fock": 1290.1, "MP2": 1285.6, "CCSD(T)": 1286.3, "ZBL": 1263.3, "Kr–C": 1285.8, "Molière": 1533.0}, {"distance_Å": 0.6, "r²SCAN": 742.4, "LDA": 736.4, "PBE0": 742.0, "ωB97M-V": 742.9, "Hartree–Fock": 747.8, "MP2": 743.2, "CCSD(T)": 744.2, "ZBL": 724.2, "Kr–C": 735.5, "Molière": 930.6}, {"distance_Å": 0.7, "r²SCAN": 459.9, "LDA": 454.7, "PBE0": 459.6, "ωB97M-V": 460.4, "Hartree–Fock": 466.0, "MP2": 460.8, "CCSD(T)": 461.8, "ZBL": 437.4, "Kr–C": 442.8, "Molière": 584.3}, {"distance_Å": 0.8, "r²SCAN": 293.0, "LDA": 288.3, "PBE0": 292.5, "ωB97M-V": 293.1, "Hartree–Fock": 298.7, "MP2": 293.6, "CCSD(T)": 294.6, "ZBL": 274.5, "Kr–C": 277.1, "Molière": 375.3}, {"distance_Å": 0.9, "r²SCAN": 186.6, "LDA": 182.2, "PBE0": 186.2, "ωB97M-V": 186.7, "Hartree–Fock": 192.3, "MP2": 186.6, "CCSD(T)": 187.7, "ZBL": 177.5, "Kr–C": 178.6, "Molière": 245.2}, {"distance_Å": 1.0, "r²SCAN": 118.4, "LDA": 114.2, "PBE0": 118.1, "ωB97M-V": 118.5, "Hartree–Fock": 124.7, "MP2": 117.2, "CCSD(T)": 118.9, "ZBL": 117.6, "Kr–C": 117.8, "Molière": 162.2}, {"distance_Å": 1.1, "r²SCAN": 76.59, "LDA": 73.08, "PBE0": 76.37, "ωB97M-V": 76.59, "Hartree–Fock": 81.26, "MP2": 75.31, "CCSD(T)": 76.84, "ZBL": 79.56, "Kr–C": 79.09, "Molière": 108.4}, {"distance_Å": 1.2, "r²SCAN": 49.56, "LDA": 46.77, "PBE0": 49.26, "ωB97M-V": 49.53, "Hartree–Fock": 53.74, "MP2": 49.09, "CCSD(T)": 49.93, "ZBL": 54.79, "Kr–C": 53.82, "Molière": 73.05}, {"distance_Å": 1.3, "r²SCAN": 31.09, "LDA": 28.42, "PBE0": 30.9, "ωB97M-V": 30.96, "Hartree–Fock": 35.38, "MP2": 30.62, "CCSD(T)": 31.32, "ZBL": 38.35, "Kr–C": 37.03, "Molière": 49.58}, {"distance_Å": 1.4, "r²SCAN": 18.95, "LDA": 16.52, "PBE0": 18.78, "ωB97M-V": 18.77, "Hartree–Fock": 23.0, "MP2": 18.32, "CCSD(T)": 18.91, "ZBL": 27.24, "Kr–C": 25.69, "Molière": 33.85}, {"distance_Å": 1.5, "r²SCAN": 10.86, "LDA": 8.622, "PBE0": 10.7, "ωB97M-V": 10.61, "Hartree–Fock": 14.52, "MP2": 10.24, "CCSD(T)": 10.68, "ZBL": 19.62, "Kr–C": 17.96, "Molière": 23.23}, {"distance_Å": 1.6, "r²SCAN": 5.44, "LDA": 3.375, "PBE0": 5.294, "ωB97M-V": 5.116, "Hartree–Fock": 8.578, "MP2": 4.97, "CCSD(T)": 5.161, "ZBL": 14.31, "Kr–C": 12.62, "Molière": 16.01}, {"distance_Å": 1.8, "r²SCAN": -0.895, "LDA": -2.235, "PBE0": -0.874, "ωB97M-V": -0.938, "Hartree–Fock": 1.467, "MP2": -1.101, "CCSD(T)": -0.902, "ZBL": 7.87, "Kr–C": 6.322, "Molière": 7.693}, {"distance_Å": 2.0, "r²SCAN": -3.61, "LDA": -4.61, "PBE0": -3.559, "ωB97M-V": -3.573, "Hartree–Fock": -1.788, "MP2": -3.729, "CCSD(T)": -3.54, "ZBL": 4.501, "Kr–C": 3.212, "Molière": 3.743}], "closest_approach": {"about": "The turning point of a head-on collision with that energy in the centre-of-mass frame, by interpolating each method's energies.", "values": [{"energy_eV": 1, "distance_Å": {"r²SCAN": 1.721, "LDA": 1.665, "PBE0": 1.72, "ωB97M-V": 1.716, "Hartree–Fock": 1.82, "MP2": 1.711, "CCSD(T)": 1.717, "ZBL": 2.598, "Kr–C": 2.352, "Molière": 2.373}, "formulas'_errors_in_%_of_r²SCAN's_distance": {"ZBL": 51.0, "Kr–C": 36.7, "Molière": 37.9}, "of_the_methods_but_Hartree–Fock": {"spread_in_%_of_r²SCAN's_distance": 3.2, "against_ZBL": "all stop the atoms closer together"}}, {"energy_eV": 3, "distance_Å": {"r²SCAN": 1.66, "LDA": 1.609, "PBE0": 1.657, "ωB97M-V": 1.653, "Hartree–Fock": 1.742, "MP2": 1.649, "CCSD(T)": 1.654, "ZBL": 2.153, "Kr–C": 2.02, "Molière": 2.062}, "formulas'_errors_in_%_of_r²SCAN's_distance": {"ZBL": 29.7, "Kr–C": 21.7, "Molière": 24.3}, "of_the_methods_but_Hartree–Fock": {"spread_in_%_of_r²SCAN's_distance": 3.0, "against_ZBL": "all stop the atoms closer together"}}, {"energy_eV": 10, "distance_Å": {"r²SCAN": 1.514, "LDA": 1.479, "PBE0": 1.511, "ωB97M-V": 1.509, "Hartree–Fock": 1.573, "MP2": 1.504, "CCSD(T)": 1.51, "ZBL": 1.718, "Kr–C": 1.667, "Molière": 1.728}, "formulas'_errors_in_%_of_r²SCAN's_distance": {"ZBL": 13.5, "Kr–C": 10.1, "Molière": 14.2}, "of_the_methods_but_Hartree–Fock": {"spread_in_%_of_r²SCAN's_distance": 2.3, "against_ZBL": "all stop the atoms closer together"}}, {"energy_eV": 30, "distance_Å": {"r²SCAN": 1.307, "LDA": 1.289, "PBE0": 1.306, "ωB97M-V": 1.307, "Hartree–Fock": 1.339, "MP2": 1.304, "CCSD(T)": 1.309, "ZBL": 1.371, "Kr–C": 1.357, "Molière": 1.432}, "formulas'_errors_in_%_of_r²SCAN's_distance": {"ZBL": 4.9, "Kr–C": 3.8, "Molière": 9.5}, "of_the_methods_but_Hartree–Fock": {"spread_in_%_of_r²SCAN's_distance": 1.5, "against_ZBL": "all stop the atoms closer together"}}, {"energy_eV": 100, "distance_Å": {"r²SCAN": 1.038, "LDA": 1.029, "PBE0": 1.038, "ωB97M-V": 1.039, "Hartree–Fock": 1.051, "MP2": 1.035, "CCSD(T)": 1.039, "ZBL": 1.041, "Kr–C": 1.041, "Molière": 1.12}, "formulas'_errors_in_%_of_r²SCAN's_distance": {"ZBL": 0.2, "Kr–C": 0.2, "Molière": 7.9}, "of_the_methods_but_Hartree–Fock": {"spread_in_%_of_r²SCAN's_distance": 0.9, "against_ZBL": "all stop the atoms closer together"}}, {"energy_eV": 300, "distance_Å": {"r²SCAN": 0.795, "LDA": 0.791, "PBE0": 0.794, "ωB97M-V": 0.795, "Hartree–Fock": 0.799, "MP2": 0.795, "CCSD(T)": 0.796, "ZBL": 0.78, "Kr–C": 0.783, "Molière": 0.852}, "formulas'_errors_in_%_of_r²SCAN's_distance": {"ZBL": -1.8, "Kr–C": -1.5, "Molière": 7.2}, "of_the_methods_but_Hartree–Fock": {"spread_in_%_of_r²SCAN's_distance": 0.6, "against_ZBL": "all stop the atoms farther apart"}}, {"energy_eV": 1000, "distance_Å": {"r²SCAN": 0.544, "LDA": 0.542, "PBE0": 0.544, "ωB97M-V": 0.544, "Hartree–Fock": 0.545, "MP2": 0.544, "CCSD(T)": 0.544, "ZBL": 0.541, "Kr–C": 0.544, "Molière": 0.585}, "formulas'_errors_in_%_of_r²SCAN's_distance": {"ZBL": -0.5, "Kr–C": 0.0, "Molière": 7.6}, "of_the_methods_but_Hartree–Fock": {"spread_in_%_of_r²SCAN's_distance": 0.3, "against_ZBL": "all stop the atoms farther apart"}}, {"energy_eV": 3000, "distance_Å": {"r²SCAN": 0.3717, "LDA": 0.371, "PBE0": 0.3716, "ωB97M-V": 0.3717, "Hartree–Fock": 0.3722, "MP2": 0.3721, "CCSD(T)": 0.3722, "ZBL": 0.3662, "Kr–C": 0.368, "Molière": 0.3804}, "formulas'_errors_in_%_of_r²SCAN's_distance": {"ZBL": -1.5, "Kr–C": -1.0, "Molière": 2.4}, "of_the_methods_but_Hartree–Fock": {"spread_in_%_of_r²SCAN's_distance": 0.3, "against_ZBL": "all stop the atoms farther apart"}}]}, "momentum_transfer_cross_section": {"about": "The classical scattering integral of 1 − cos θ over the impact area, at that energy in the centre-of-mass frame, by our own quadrature. A calculated curve counts only where it's positive, so the pair's attraction is left out. The nuclear stopping is the energy that the moving atom loses to one at rest, integrated over the impact area, and so is that area times half its loss in a head-on collision. It's for the elements' mean masses, and leaves out electronic stopping.", "values": [{"energy_eV": 100, "area_Å²": {"r²SCAN": 3.99, "LDA": 3.92, "PBE0": 3.98, "ωB97M-V": 3.99, "Hartree–Fock": 4.1, "MP2": 3.97, "CCSD(T)": 4.0, "ZBL": 4.03, "Kr–C": 4.02, "Molière": 4.6}, "formulas'_errors_in_%_of_r²SCAN's_area": {"ZBL": 1.1, "Kr–C": 0.9, "Molière": 15.3}, "nuclear_stopping": {"Cl on Nb": {"energy_in_the_laboratory_eV": 138, "eV_Å²": {"r²SCAN": 220.0, "ZBL": 223.0}}, "Nb on Cl": {"energy_in_the_laboratory_eV": 362, "eV_Å²": {"r²SCAN": 578.0, "ZBL": 584.0}}}}, {"energy_eV": 300, "area_Å²": {"r²SCAN": 2.42, "LDA": 2.4, "PBE0": 2.42, "ωB97M-V": 2.43, "Hartree–Fock": 2.46, "MP2": 2.42, "CCSD(T)": 2.43, "ZBL": 2.34, "Kr–C": 2.35, "Molière": 2.77}, "formulas'_errors_in_%_of_r²SCAN's_area": {"ZBL": -3.5, "Kr–C": -2.9, "Molière": 14.4}, "nuclear_stopping": {"Cl on Nb": {"energy_in_the_laboratory_eV": 414, "eV_Å²": {"r²SCAN": 402.0, "ZBL": 388.0}}, "Nb on Cl": {"energy_in_the_laboratory_eV": 1086, "eV_Å²": {"r²SCAN": 1050.0, "ZBL": 1020.0}}}}, {"energy_eV": 1000, "area_Å²": {"r²SCAN": 1.21, "LDA": 1.2, "PBE0": 1.21, "ωB97M-V": 1.21, "Hartree–Fock": 1.22, "MP2": 1.21, "CCSD(T)": 1.21, "ZBL": 1.17, "Kr–C": 1.19, "Molière": 1.4}, "formulas'_errors_in_%_of_r²SCAN's_area": {"ZBL": -2.8, "Kr–C": -1.9, "Molière": 15.7}, "nuclear_stopping": {"Cl on Nb": {"energy_in_the_laboratory_eV": 1382, "eV_Å²": {"r²SCAN": 668.0, "ZBL": 649.0}}, "Nb on Cl": {"energy_in_the_laboratory_eV": 3621, "eV_Å²": {"r²SCAN": 1750.0, "ZBL": 1700.0}}}}, {"energy_eV": 3000, "area_Å²": {"r²SCAN": 0.58, "LDA": 0.578, "PBE0": 0.58, "ωB97M-V": 0.58, "Hartree–Fock": 0.582, "MP2": 0.581, "CCSD(T)": 0.581, "ZBL": 0.566, "Kr–C": 0.573, "Molière": 0.641}, "formulas'_errors_in_%_of_r²SCAN's_area": {"ZBL": -2.4, "Kr–C": -1.2, "Molière": 10.4}, "nuclear_stopping": {"Cl on Nb": {"energy_in_the_laboratory_eV": 4145, "eV_Å²": {"r²SCAN": 962.0, "ZBL": 938.0}}, "Nb on Cl": {"energy_in_the_laboratory_eV": 10862, "eV_Å²": {"r²SCAN": 2520.0, "ZBL": 2460.0}}}}]}, "electronic_states": {"about": "In r²SCAN. The screening is the energy as a share of the bare nuclei's repulsion. The spin is the excess of electrons with one spin over those with the other, or 2S. Where S² is well over S(S + 1), the determinant mixes several spin states, and its spin needn't be the true ground state's. Other methods' spins are given where their lowest configuration's differs. A dipole is positive if the second atom's end is. The next configuration's energy is over the lowest's, and is given only where one that was run lies within 1 eV. It has to differ in its numbers of σ, π, δ or φ electrons, or of doubly filled orbitals.", "values": [{"distance_Å": 0.25, "screening": 0.19, "electrons": "24 σ, 26 π, 8 δ", "spin": 2, "S²": 2.08, "highest_filled_level_eV": -5.21, "dipole_D": 0.52, "starts_tried": 18}, {"distance_Å": 0.3, "screening": 0.149, "electrons": "24 σ, 26 π, 8 δ", "spin": 2, "S²": 2.04, "highest_filled_level_eV": -5.04, "dipole_D": -0.2, "starts_tried": 18}, {"distance_Å": 0.35, "screening": 0.121, "electrons": "24 σ, 26 π, 8 δ", "spin": 4, "S²": 6.0, "highest_filled_level_eV": -4.73, "dipole_D": -0.87, "spin_in_other_methods": {"LDA": 2, "PBE0": 2, "ωB97M-V": 2, "CCSD(T)": 2}, "next_configuration_eV": 0.09, "starts_tried": 18}, {"distance_Å": 0.4, "screening": 0.0986, "electrons": "26 σ, 24 π, 8 δ", "spin": 0, "S²": 0.0, "highest_filled_level_eV": -3.76, "dipole_D": -2.54, "spin_in_other_methods": {"Hartree–Fock": 2}, "next_configuration_eV": 0.35, "starts_tried": 11}, {"distance_Å": 0.45, "screening": 0.0789, "electrons": "26 σ, 24 π, 8 δ", "spin": 0, "S²": 0.0, "highest_filled_level_eV": -3.69, "dipole_D": -2.63, "spin_in_other_methods": {"Hartree–Fock": 2}, "next_configuration_eV": 0.45, "starts_tried": 10}, {"distance_Å": 0.5, "screening": 0.064, "electrons": "26 σ, 24 π, 8 δ", "spin": 0, "S²": 0.0, "highest_filled_level_eV": -3.74, "dipole_D": -2.51, "spin_in_other_methods": {"Hartree–Fock": 2}, "next_configuration_eV": 0.32, "starts_tried": 11}, {"distance_Å": 0.6, "screening": 0.0444, "electrons": "25 σ, 25 π, 8 δ", "spin": 2, "S²": 2.0, "highest_filled_level_eV": -3.94, "dipole_D": -0.64, "next_configuration_eV": 0.37, "starts_tried": 12}, {"distance_Å": 0.7, "screening": 0.0321, "electrons": "24 σ, 26 π, 8 δ", "spin": 2, "S²": 2.0, "highest_filled_level_eV": -3.87, "dipole_D": 2.31, "next_configuration_eV": 0.9, "starts_tried": 11}, {"distance_Å": 0.8, "screening": 0.0234, "electrons": "24 σ, 26 π, 8 δ", "spin": 2, "S²": 2.01, "highest_filled_level_eV": -3.95, "dipole_D": 2.35, "next_configuration_eV": 0.86, "starts_tried": 12}, {"distance_Å": 0.9, "screening": 0.0167, "electrons": "25 σ, 25 π, 8 δ", "spin": 2, "S²": 2.01, "highest_filled_level_eV": -3.93, "dipole_D": 1.2, "spin_in_other_methods": {"MP2": 0}, "next_configuration_eV": 0.38, "starts_tried": 21}, {"distance_Å": 1.0, "screening": 0.0118, "electrons": "26 σ, 24 π, 8 δ", "spin": 0, "S²": 0.0, "highest_filled_level_eV": -3.73, "dipole_D": 0.83, "spin_in_other_methods": {"Hartree–Fock": 2}, "next_configuration_eV": 0.46, "starts_tried": 20}, {"distance_Å": 1.1, "screening": 0.00839, "electrons": "26 σ, 25 π, 7 δ", "spin": 2, "S²": 2.01, "highest_filled_level_eV": -3.35, "dipole_D": 0.81, "spin_in_other_methods": {"LDA": 0, "Hartree–Fock": 6, "MP2": 0, "CCSD(T)": 0}, "next_configuration_eV": 0.08, "starts_tried": 26}, {"distance_Å": 1.2, "screening": 0.00593, "electrons": "27 σ, 25 π, 6 δ", "spin": 4, "S²": 6.01, "highest_filled_level_eV": -3.49, "dipole_D": -0.16, "next_configuration_eV": 0.05, "starts_tried": 29}, {"distance_Å": 1.3, "screening": 0.00403, "electrons": "28 σ, 24 π, 6 δ", "spin": 0, "S²": 1.01, "highest_filled_level_eV": -4.07, "dipole_D": -0.18, "spin_in_other_methods": {"LDA": 2, "PBE0": 2, "ωB97M-V": 2, "Hartree–Fock": "4, though it failed on another state, which may be lower"}, "next_configuration_eV": 0.4, "starts_tried": 24}, {"distance_Å": 1.4, "screening": 0.00264, "electrons": "28 σ, 24 π, 6 δ", "spin": 0, "S²": 1.01, "highest_filled_level_eV": -4.11, "dipole_D": 0.27, "spin_in_other_methods": {"LDA": 2, "PBE0": 2, "ωB97M-V": 2, "Hartree–Fock": 2, "MP2": 2, "CCSD(T)": 2}, "next_configuration_eV": 0.43, "starts_tried": 20}, {"distance_Å": 1.5, "screening": 0.00162, "electrons": "28 σ, 24 π, 6 δ", "spin": 0, "S²": 1.01, "highest_filled_level_eV": -4.02, "dipole_D": 0.5, "spin_in_other_methods": {"LDA": 2, "PBE0": 2, "ωB97M-V": 2, "Hartree–Fock": 2, "MP2": 2, "CCSD(T)": 2}, "next_configuration_eV": 0.3, "starts_tried": 20}, {"distance_Å": 1.6, "screening": 0.000867, "electrons": "28 σ, 24 π, 6 δ", "spin": 0, "S²": 1.01, "highest_filled_level_eV": -4.05, "dipole_D": 0.64, "spin_in_other_methods": {"LDA": 2, "PBE0": 2, "ωB97M-V": 2, "Hartree–Fock": 4, "MP2": 2, "CCSD(T)": 2}, "next_configuration_eV": 0.09, "starts_tried": 25}, {"distance_Å": 1.8, "screening": -0.00016, "electrons": "27 σ, 25 π, 6 δ", "spin": 4, "S²": 6.01, "highest_filled_level_eV": -3.38, "dipole_D": 1.07, "spin_in_other_methods": {"LDA": 2, "ωB97M-V": 2, "CCSD(T)": 2}, "next_configuration_eV": 0.41, "starts_tried": 19}, {"distance_Å": 2.0, "screening": -0.000719, "electrons": "27 σ, 25 π, 6 δ", "spin": 4, "S²": 6.01, "highest_filled_level_eV": -3.8, "dipole_D": 1.91, "next_configuration_eV": 0.46, "starts_tried": 18}]}, "convergence_with_the_basis": [{"distance_Å": 0.35, "r²SCAN_eV": {"double_zeta": 3508.5, "triple_zeta": 3484.1, "quadruple_zeta": 3481.0}, "triple_over_quadruple_in_%": 0.1}, {"distance_Å": 0.8, "r²SCAN_eV": {"double_zeta": 295.6, "triple_zeta": 293.0, "quadruple_zeta": 292.2}, "triple_over_quadruple_in_%": 0.3}, {"distance_Å": 1.3, "r²SCAN_eV": {"double_zeta": 31.72, "triple_zeta": 31.09, "quadruple_zeta": 30.94}, "triple_over_quadruple_in_%": 0.5}, {"distance_Å": 1.6, "r²SCAN_eV": {"double_zeta": 5.686, "triple_zeta": 5.44, "quadruple_zeta": 5.378}, "triple_over_quadruple_in_%": 1.1}], "against_VASP": {"about": "How close VASP's PAW files can come. These are other runs than those above: r²SCAN without spin and with Fermi smearing of 0.3 eV, for the pair and its atoms, so that both codes treat spin and occupations alike. The values are free energies. VASP had its PBE-made files, a cubic box of 11 Å and the stated cutoff. Its error is against PySCF with all electrons, and includes those of its frozen cores, its overlapping spheres, its cutoff and its box, and that of PySCF's basis. The box's reached 3.5% in tests with Cs, at 3 eV. VASP's error is given as a percentage only where the all-electron repulsion is over 3 eV. A null is a run that didn't converge or finish, as VASP's may not where its spheres overlap far.", "values": [{"distance_Å": 0.9, "all_electrons_eV": 184.7, "VASP_eV": {"Cl and Nb_pv at 400 eV": 144.7, "Cl and Nb_sv at 400 eV": 164.7, "Cl_h and Nb_sv_GW at 900 eV": 172.1}, "error_in_%": {"Cl and Nb_pv at 400 eV": -21.6, "Cl and Nb_sv at 400 eV": -10.8, "Cl_h and Nb_sv_GW at 900 eV": -6.8}}, {"distance_Å": 1.0, "all_electrons_eV": 116.4, "VASP_eV": {"Cl and Nb_pv at 400 eV": 100.1, "Cl and Nb_sv at 400 eV": 107.7, "Cl_h and Nb_sv_GW at 900 eV": 112.4}, "error_in_%": {"Cl and Nb_pv at 400 eV": -14.0, "Cl and Nb_sv at 400 eV": -7.5, "Cl_h and Nb_sv_GW at 900 eV": -3.4}}, {"distance_Å": 1.1, "all_electrons_eV": 74.36, "VASP_eV": {"Cl and Nb_pv at 400 eV": 70.13, "Cl and Nb_sv at 400 eV": 70.38, "Cl_h and Nb_sv_GW at 900 eV": 72.48}, "error_in_%": {"Cl and Nb_pv at 400 eV": -5.7, "Cl and Nb_sv at 400 eV": -5.3, "Cl_h and Nb_sv_GW at 900 eV": -2.5}}, {"distance_Å": 1.2, "all_electrons_eV": 47.64, "VASP_eV": {"Cl and Nb_pv at 400 eV": 49.34, "Cl and Nb_sv at 400 eV": 45.62, "Cl_h and Nb_sv_GW at 900 eV": 46.74}, "error_in_%": {"Cl and Nb_pv at 400 eV": 3.6, "Cl and Nb_sv at 400 eV": -4.2, "Cl_h and Nb_sv_GW at 900 eV": -1.9}}, {"distance_Å": 1.3, "all_electrons_eV": 29.48, "VASP_eV": {"Cl and Nb_pv at 400 eV": 33.24, "Cl and Nb_sv at 400 eV": 28.48, "Cl_h and Nb_sv_GW at 900 eV": 29.1}, "error_in_%": {"Cl and Nb_pv at 400 eV": 12.7, "Cl and Nb_sv at 400 eV": -3.4, "Cl_h and Nb_sv_GW at 900 eV": -1.3}}, {"distance_Å": 1.4, "all_electrons_eV": 17.39, "VASP_eV": {"Cl and Nb_pv at 400 eV": 20.61, "Cl and Nb_sv at 400 eV": 16.8, "Cl_h and Nb_sv_GW at 900 eV": 17.21}, "error_in_%": {"Cl and Nb_pv at 400 eV": 18.5, "Cl and Nb_sv at 400 eV": -3.4, "Cl_h and Nb_sv_GW at 900 eV": -1.1}}, {"distance_Å": 1.5, "all_electrons_eV": 9.306, "VASP_eV": {"Cl and Nb_pv at 400 eV": 11.44, "Cl and Nb_sv at 400 eV": 8.918, "Cl_h and Nb_sv_GW at 900 eV": 9.195}, "error_in_%": {"Cl and Nb_pv at 400 eV": 22.9, "Cl and Nb_sv at 400 eV": -4.2, "Cl_h and Nb_sv_GW at 900 eV": -1.2}}, {"distance_Å": 1.6, "all_electrons_eV": 3.882, "VASP_eV": {"Cl and Nb_pv at 400 eV": 5.12, "Cl and Nb_sv at 400 eV": 3.623, "Cl_h and Nb_sv_GW at 900 eV": 3.804}, "error_in_%": {"Cl and Nb_pv at 400 eV": 31.9, "Cl and Nb_sv at 400 eV": -6.7, "Cl_h and Nb_sv_GW at 900 eV": -2.0}}, {"distance_Å": 1.8, "all_electrons_eV": -2.075, "VASP_eV": {"Cl and Nb_pv at 400 eV": -1.69, "Cl and Nb_sv at 400 eV": -2.178, "Cl_h and Nb_sv_GW at 900 eV": -2.111}}, {"distance_Å": 2.0, "all_electrons_eV": -4.402, "VASP_eV": {"Cl and Nb_pv at 400 eV": -4.258, "Cl and Nb_sv at 400 eV": -4.447, "Cl_h and Nb_sv_GW at 900 eV": -4.422}}, {"distance_Å": 2.2, "all_electrons_eV": -5.003, "VASP_eV": {"Cl and Nb_pv at 400 eV": -4.939, "Cl and Nb_sv at 400 eV": -5.027, "Cl_h and Nb_sv_GW at 900 eV": -5.017}}]}, "notes_on_the_results": {"doubts": ["At 1.6, 1.8 Å a coupled-cluster amplitude is over 0.25, so one determinant describes the pair poorly, and MP2 and CCSD(T) are less sure there."]}, "run_times": ["a free atom's levels in PySCF, in r²SCAN and then Hartree–Fock, to choose its frozen core, 2 runs (1 atoms): 2 to 13 s each on 16 vCPUs (AMD EPYC).", "all-electron runs of a free atom in PySCF: a search of its configurations in r²SCAN, and then LDA, PBE0, ωB97M-V, Hartree–Fock, MP2 and CCSD(T), 2 runs (1 atoms): 6 to 170 s each on 16 vCPUs (AMD EPYC).", "all-electron runs of the pair at each distance in PySCF: a search of its configurations in r²SCAN, and then LDA, PBE0, ωB97M-V, Hartree–Fock, MP2 and CCSD(T) (2 atoms): 1,825 s on 32 vCPUs (AMD EPYC).", "a search of the pair's configurations, in all-electron Hartree–Fock in PySCF (2 atoms): 999 s on 16 vCPUs (AMD EPYC).", "all-electron runs of a free atom in PySCF, from each high-spin filling of its s and d orbitals: r²SCAN, LDA, PBE0, ωB97M-V, Hartree–Fock, MP2 and CCSD(T) (1 atoms): 182 s on 16 vCPUs (AMD EPYC).", "all-electron r²SCAN single points without spin in PySCF, of the pair and its atoms (2 atoms): 91 s on 16 vCPUs (AMD EPYC)."]}